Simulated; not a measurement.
{"formula": "PrBr3", "space_group": "P6_3/m", "property": "phonon spectrum", "method": {"name": "harmonic phonons by finite displacements in r²SCAN+rVV10", "program": "Our DFT code for the forces and phonopy 4.13 for the interpolation, with our own scripts for the force constants and sums", "known_error": "In our tests of r²SCAN on insulators without moments, the highest optical frequency at Γ, without any longitudinal shift, was typically 1.3% from the measured one (91 crystals) and the entropy at 298 K 1.2% (62), with nine in ten within about 6 and 4%, but one soft polar mode was 30% too low."}, "notes": ["The force constants are from frozen waves at 6 distinct wavevectors, on a superlattice that is at least 15 Å across.", "The LO–TO splitting is from Born charges and ε∞ found by perturbation theory in our DFT code with r²SCAN.", "The optical frequencies at Γ are without the shift of the longitudinal modes.", "The sums over the modes are given whether or not the crystal survives to each temperature, and leave out anharmonicity and thermal expansion.", "The sums also lack the part of the 4f electrons that are held in the core.", "An instability between the calculated wavevectors could be missed, as could a weak one to a uniform strain.", "The Debye temperature is that of a Debye spectrum with the same mean frequency, and can lie far from the usual one, which rests on the sound waves.", "The dispersion's lines are in the reciprocal axes of the conventional cell, and run from Γ up to the wave that doubles the primitive cell. A point with * is interpolated, which is least sure for the lowest branches, and can make a real mode imaginary. At ζ = 0 the longitudinal modes have their shift for that direction.", "Our tests of these vibrations against measurement had no crystal with a partly filled 4f shell in the core.", "The remaining notes are on the crystal's structure and ground state.", "Pr is calculated as trivalent, with its 4f electrons held in the core, so their moment and levels are left out. Its PAW file is pslibrary's, regenerated with an added f projector that was set by agreement with VASP.", "The gap in r²SCAN+rVV10 is usually too narrow, but the 4f levels that are left out, above all Pr's and Tb's, can really lie inside a wide gap, and make the real one narrower still."], "caution": "The crystal's structure or ground state is in some doubt; see the notes after the results.", "structure": {"cell": {"a": 7.938, "c": 4.435}, "sites": [["Pr", "2c", "1/3", "2/3", 0.25], ["Br", "6h", 0.3842, 0.0859, 0.25]], "relaxed_in": "r²SCAN+rVV10", "starting_structure": "a measured one from the Crystallography Open Database"}, "values": {"has_imaginary_modes": false, "highest_frequency_cm-1": 190, "optical_frequencies_at_gamma_cm-1": [78, 78, 78, 78, 112, 112, 114, 119, 119, 122, 122, 128, 138, 139, 139, 139, 139, 143, 143, 154, 165], "highest_longitudinal_frequency_at_gamma_cm-1": 190, "frequencies_at_zone_boundary_cm-1": {"M": [27, 47, 61, 63, 64, 71, 90, 97, 104, 106, 107, 120, 120, 124, 129, 134, 140, 142, 147, 149, 151, 156, 170, 178], "L": [60, 60, 68, 68, 84, 84, 92, 92, 96, 96, 106, 106, 123, 123, 130, 130, 134, 134, 147, 147, 154, 154, 165, 165], "A": [70, 70, 70, 70, 89, 89, 96, 96, 96, 96, 110, 110, 110, 110, 120, 120, 130, 130, 153, 153, 153, 153, 169, 169]}, "dispersion_cm-1": {"(ζ, 0, 0)": {"ζ = 0": [0, 0, 0, 78, 78, 78, 78, 112, 112, 114, 119, 122, 122, 126, 128, 138, 139, 139, 139, 143, 143, 154, 165, 182], "ζ = 1/8*": [10, 14, 19, 71, 77, 78, 85, 110, 110, 111, 117, 121, 123, 125, 130, 133, 138, 139, 143, 145, 146, 153, 166, 181], "ζ = 1/4*": [19, 28, 37, 65, 73, 77, 91, 104, 107, 109, 113, 121, 123, 126, 127, 135, 136, 140, 146, 147, 151, 152, 168, 180], "ζ = 3/8*": [25, 40, 52, 63, 67, 75, 92, 98, 104, 107, 108, 120, 121, 125, 128, 135, 139, 140, 148, 149, 149, 155, 170, 179], "ζ = 1/2": [27, 47, 61, 63, 64, 71, 90, 97, 104, 106, 107, 120, 120, 124, 129, 134, 140, 142, 147, 149, 151, 156, 170, 178]}, "(ζ, ζ, 0)": {"ζ = 0": [0, 0, 0, 78, 78, 78, 78, 112, 112, 114, 119, 122, 122, 126, 128, 138, 139, 139, 139, 143, 143, 154, 165, 182], "ζ = 1/6*": [24, 32, 40, 65, 72, 76, 92, 102, 105, 110, 111, 119, 122, 127, 128, 134, 136, 141, 145, 148, 151, 154, 169, 178], "ζ = 1/4*": [38, 46, 49, 64, 64, 73, 93, 100, 101, 105, 111, 117, 120, 125, 130, 131, 141, 142, 145, 148, 154, 161, 170, 175], "ζ = 1/3*": [50, 52, 52, 56, 56, 76, 95, 99, 101, 101, 114, 114, 118, 126, 126, 132, 143, 143, 144, 144, 157, 168, 168, 171], "ζ = 1/2": [27, 47, 61, 63, 64, 71, 90, 97, 104, 106, 107, 120, 120, 124, 129, 134, 140, 142, 147, 149, 151, 156, 170, 178]}, "(0, 0, ζ)": {"ζ = 0": [0, 0, 0, 78, 78, 78, 78, 112, 112, 114, 119, 119, 122, 122, 138, 139, 139, 139, 139, 143, 143, 154, 165, 190], "ζ = 1/8*": [22, 22, 32, 73, 77, 77, 92, 107, 107, 109, 109, 114, 132, 132, 136, 137, 137, 137, 137, 144, 144, 151, 164, 189], "ζ = 1/4": [42, 42, 62, 76, 77, 77, 96, 96, 102, 102, 109, 115, 126, 126, 129, 129, 130, 144, 144, 146, 148, 148, 162, 185], "ζ = 3/8*": [59, 59, 76, 76, 83, 84, 92, 92, 97, 97, 116, 116, 118, 118, 119, 119, 124, 141, 150, 150, 152, 152, 161, 178], "ζ = 1/2": [70, 70, 70, 70, 89, 89, 96, 96, 96, 96, 110, 110, 110, 110, 120, 120, 130, 130, 153, 153, 153, 153, 169, 169]}}, "density_of_states": {"bin_width_cm-1": 10, "percent_of_modes": [0, 0, 1, 2, 3, 3, 7, 6, 6, 8, 9, 9, 10, 11, 9, 9, 5, 3, 1]}, "mean_frequency_cm-1": 113, "mean_frequency_by_element_cm-1": {"Pr": 107, "Br": 115}, "debye_temperature_of_the_mean_frequency_K": 216, "widest_gap_cm-1": 0, "zero_point_energy_meV_per_atom": 21.0, "vibrational_free_energy_meV_per_atom": {"50 K": 20, "100 K": 14, "200 K": -13, "298 K": -51, "600 K": -213, "1000 K": -487}, "vibrational_entropy_J_per_K_mol_atoms": {"50 K": 6.2, "100 K": 17.3, "200 K": 32.6, "298 K": 42.1, "600 K": 59.3, "1000 K": 72.0}, "isochoric_heat_capacity_J_per_K_mol_atoms": {"50 K": 11.6, "100 K": 19.9, "200 K": 23.5, "298 K": 24.3, "600 K": 24.8, "1000 K": 24.9}, "isochoric_specific_heat_at_298_K_J_per_g_K": 0.255, "mean_on_site_force_constant_N_per_m": {"Pr": 110, "Br": 67}, "rms_displacement_along_one_axis_at_298_K_Å": {"Pr": 0.101, "Br": 0.111}, "rms_displacement_along_one_axis_at_0_K_Å": {"Pr": 0.037, "Br": 0.046}, "rms_displacement_by_axis_at_298_K_Å": {"Pr": {"c": 0.091, "perpendicular to c": 0.105}, "Br": {"c": 0.11, "perpendicular to c": 0.112}}}, "measured": ["Measured: heat capacity 101.7 J/(mol K), or 25.43 J/(K·mol of atoms) (298.15 K).", "Measured: heat capacity 101.7 J/(mol K) (298.15 K).", "Measured: standard entropy 192.4 J/(mol K) (298.15 K)."], "ground_state": {"method": "r²SCAN+rVV10", "program": "our DFT code", "energy_above_hull_meV_per_atom": 0, "magnetic_order_without_4f_moments": "none"}, "notes_on_the_results": {"notes": ["The zone's boundary is listed only where a wave doubles the cell. The softest mode there has 61% of its kinetic energy on Br and 39% on Pr, and moves the atoms mostly perpendicular to c. Br moves furthest.", "The spectrum has no gap wider than 6 cm⁻¹.", "The remaining notes are on the crystal's structure and ground state.", "Only estimates put some other structures of this formula higher, so one may still be lower. They rest partly on a stored DFT result in VASP's r²SCAN, shifted by a fit to the scale of our DFT code's r²SCAN+rVV10, and partly on a structure that a learned potential relaxed, and DFT didn't."]}, "run_times": {"this_property": ["Our DFT code, r²SCAN+rVV10 single point, 7 runs (8 atoms, 96 k-points): 7 to 12 s each on 4 vCPUs (AMD EPYC), summing to 78 s.", "Our DFT code, r²SCAN+rVV10 single point, 24 runs: from 11 s (16 atoms, 48 k-points) to 30 s (32 atoms, 24 k-points) on 16 vCPUs (AMD EPYC), summing to 6.8 min.", "Our DFT code, r²SCAN DFPT permittivity and Born charges with their ground state (8 atoms, 45 k-points, 96-point k-mesh for the field's response in a reduced basis, 288-point k-mesh for the sum of the electric susceptibility): 64 s on 4 vCPUs (AMD EPYC).", "phonopy, phonon spectrum and thermal properties from given force constants (8 atoms): 3 s on 4 vCPUs (AMD EPYC).", "phonopy, phonon density of states from given force constants (8 atoms): 3 s on 4 vCPUs (AMD EPYC).", "phonopy, phonon dispersion from given force constants (8 atoms): 3 s on 4 vCPUs (AMD EPYC).", "Together these used 2.0 vCPU-hours."]}}